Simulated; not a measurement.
{"formula": "Sb2AsS2", "space_group": "C2/m", "property": "dielectric response", "method": {"name": "r²SCAN perturbation theory for the field, and r²SCAN+rVV10 finite displacements for the vibrations, at 0 K", "program": "dft", "known_error": "In our tests against measurements, in r²SCAN, electronic permittivities of main-group and closed-shell compounds were typically 4% too high (65 crystals), and static ones over 40 were from 6 to 130% too high, the largest worst (8, mostly measured at room temperature)."}, "notes": ["In our tests on crystals that have gaps under 1.5 eV and no Pb or Bi, the electronic permittivity was up to 40% off.", "The indices and the reflectance, at normal incidence, hold well below the gap and above the vibrations, and the polarisability is by Clausius and Mossotti's relation. A single permittivity is a mean over directions, and the single index and the reflectance follow from the mean electronic permittivity. The principal indices are listed lowest first, and the birefringence is their spread.", "Tensors have x along a and y in the plane of a and b, and a Born tensor is that of the atom at its site's listed position, with a row for each direction of the field. An element's sites are numbered in the structure's order.", "The listed frequencies are harmonic, at Γ and transverse, with each degenerate set given once. Stability away from Γ wasn't calculated.", "The values leave out spin–orbit coupling."], "caution": "The crystal's structure or ground state is in some doubt; see the notes after the results.", "values": {"static_permittivity": 87.0, "electronic_permittivity": 14.7, "ionic_permittivity": 72.3, "refractive_index": 3.83, "principal_refractive_indices": [3.58, 3.881, 4.02], "birefringence": 0.441, "reflectance_below_the_gap": 0.343, "electronic_polarisability_Å3_per_formula_unit": 24.0, "static_permittivity_tensor": [[16.1, 0, 4.1], [0, 214, 0], [4.1, 0, 31.3]], "electronic_permittivity_tensor": [[13.3, 0, 0.9], [0, 16.2, 0], [0.9, 0, 14.6]], "born_charges_e": [{"site": "Sb1", "mean": 2.2, "tensor": [[2.75, 0, 0.5], [0, 1.57, 0], [2.22, 0, 2.27]]}, {"site": "Sb2", "mean": 4.88, "tensor": [[2.62, 0, 0.19], [0, 6.92, 0], [-1.01, 0, 5.11]]}, {"site": "As", "mean": -0.76, "tensor": [[-0.8, 0, 0.1], [0, -0.88, 0], [-0.56, 0, -0.6]]}, {"site": "S1", "mean": -3.22, "tensor": [[-2.41, 0, -0.82], [0, -3.94, 0], [-1.59, 0, -3.33]]}, {"site": "S2", "mean": -3.1, "tensor": [[-2.17, 0, 0.03], [0, -3.67, 0], [0.93, 0, -3.45]]}], "infrared_active_frequencies_cm-1": [26, 51, 85, 97, 109, 187, 200, 202, 213, 222, 285, 325], "permittivity_that_each_adds": [54.2, 0.24, 1.76, 1.02, 11.4, 0.09, 2.3, 0.09, 0.11, 0.07, 0.55, 0.45], "other_optical_frequencies_cm-1": [29, 50, 64, 95, 101, 124, 178, 189, 196, 208, 210, 232, 261, 305, 327], "highest_polar_longitudinal_frequency_cm-1": 343}, "structure": {"cell": {"a": 10.886, "b": 3.95, "c": 12.747, "beta": 116.44}, "sites": [["Sb", "4i", 0.0499, 0, 0.3301], ["Sb", "4i", 0.1909, 0, 0.1011], ["As", "4i", 0.3949, 0, 0.5117], ["S", "4i", 0.2037, 0, 0.7369], ["S", "4i", 0.3996, 0, 0.0747]], "relaxed_in": "r²SCAN+rVV10", "starting_structure": "a measured one from the Crystallography Open Database"}, "ground_state": {"method": "r²SCAN+rVV10", "program": "dft", "energy_above_hull_meV_per_atom": 0, "magnetic_order": "none"}, "notes_on_the_results": {"notes": ["Light that passes straight through the layers has indices of 3.805 and 4.020, which differ by 0.215.", "Of the 72.3 that the ions add to the mean permittivity, 54.2 comes from the vibration at 26 cm⁻¹ (kinetic energy 85% Sb and 14% As) and 11.4 from that at 109 cm⁻¹ (83% S and 12% Sb). The polar vibrations' mean frequency, weighted by what each adds and taken over inverse squares, is 29 cm⁻¹.", "The lowest optical vibration's kinetic energy is 85% Sb and 14% As, and the highest one's 89% S and 11% Sb.", "The structure's symmetry forbids piezoelectricity.", "The remaining notes are on the crystal's structure and ground state.", "In r²SCAN+rVV10, a gap as narrow as this crystal's is often half the real one, or less."]}, "run_times": {"this_property": ["r²SCAN+rVV10 finite-difference Γ-point phonons with their ground state, 2 runs (10 atoms): 4.3 min (180 k-points) and 20 min (735 k-points) on 16 vCPUs (AMD EPYC).", "r²SCAN DFPT permittivity and Born charges with their ground state (10 atoms, 180 k-points, 288-point k-mesh for the field's response in a reduced basis): 6.2 min on 16 vCPUs (Intel Xeon).", "Together these used 8.3 vCPU-hours."]}}